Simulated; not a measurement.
{"material": "amorphous SiO₂/largely crystalline HfO₂ with an oxide layer of 75% Y and 25% Sr", "family": "dipole layers between amorphous silica and largely crystalline hafnia", "design": {"dopant": "Sr", "codopant": "Y", "share": 75}, "added_cations_1e14_per_cm2": {"Sr": 1.81, "Y": 5.44}, "method": "Learned potentials made this structure. NEP89 quenched the two films, and PET-MAD relaxed them, and then, with every mass set to 25 u, melted the middle of the stack at 5000 K, held it at 3200 K for 4.5 ps, cooled it to 1400 K in 9 ps and then to 100 K, and relaxed it. r²SCAN at 500 eV (PAW, Γ point, dipole correction) then relaxed it for up to 12 steps, towards 0.12 eV/Å. Atoms tagged 0 stayed where the potentials put them, and those tagged 2 moved as one body. The undoped stacks' and crystalline oxides' values were calculated beforehand in the DFT code, with the same PAW files. A threshold shift is the vacuum step of a blank, which is the same stack with a layer of HfO₂, less this stack's.", "check_against_measurements": "This method missed its check: for six elements, differences between mean shifts were 0.32 V off, where 0.25 was allowed and predicting no change gives 0.44. That supports a large change's direction, and not its size. The other quantities are unchecked. Measured with Sr alone, in other stacks: the most negative of five caps of unknown dose (Kirsch et al., Applied Physics Letters, 2008), whose shifts were 0.25 to 0.6 V in size (Sivasubramani et al., VLSI Symposium 2007). Measured with Y alone, in other stacks: −0.14 V for 0.1 nm of its oxide, and −0.22 V for 0.7 nm (Zheng et al., IEEE Transactions on Electron Devices, 2022).", "limits": "There is no silicon channel, gate metal or fixed charge, and the layer was put at the interface by hand. The potentials have no explicit long-range electrostatics. PET-MAD's energies favour large dipoles more than r²SCAN's do, so it probably exaggerates differences between layers. The slab's free faces can set its gap. The melt's height is fixed by an assumed volume for each oxide, which the added thickness mostly repeats.", "note": "This is one small glass. Its step scatters from glass to glass by 0.6 to 1.2 V, depending on the layer, so only the mean of many is a prediction. A state's shares are as the DFT code divides it among the atoms, and another division would give other shares.", "zero_of_the_shifts": "The blank only adds HfO₂ to HfO₂, which should shift nothing, yet its vacuum step lies 0.26 ± 0.05 V from that of the stack with no layer, for an unknown cause. So the zero of these shifts is unsure by about that much, and those from the blank were mostly more negative than the measured ones.", "threshold_shift_of_all_cells_V": {"mean": -0.587, "standard_error": 0.08, "cells": 128, "mean_from_the_stack_with_no_layer": -0.322}, "r2SCAN": {"vacuum_step_hafnia_less_silica_eV": -0.748, "slab_gap_eV": 4.314, "highest_filled_state_shares": {"O": 0.93, "Si": 0.0, "Hf": 0.01, "Y": 0.04, "Sr": 0.02}, "lowest_empty_state_shares": {"O": 0.4, "Si": 0.0, "Hf": 0.6, "Y": 0.0, "Sr": 0.0}, "threshold_shift_V": -0.87, "largest_force_left_eV_per_angstrom": 0.112, "dopants": {"Sr": {"effective_coordination_number": 5.64, "oxygen_bond_angstrom": 2.54, "share_of_its_oxygens_on_Si": 0.09, "share_of_its_oxygens_on_Hf": 0.73}, "Y": {"effective_coordination_number": 4.76, "oxygen_bond_angstrom": 2.222, "share_of_its_oxygens_on_Si": 0.52, "share_of_its_oxygens_on_Hf": 0.43}}, "Si_O_Si_bridges": 43, "oxygens_on_one_Si": 10, "O_O_bonds": 0}, "structure_from_the_learned_potentials": {"cell_angstrom": [10.5, 10.5, 29.0], "elements": "O O O O Si O Si O O O O O Si O O Si Si Si O Si Si O O O Si O Si O O Si O O O Si O O O O O Si Si O O Si O O O O O Si Si O O O O O O Si Si O Si O O O Si Si O O Si O O Si O O Hf Hf O O O O O O O O O Hf Hf O Hf O Hf Hf Hf Hf O O Hf O Hf O O O O O O O O Hf Hf O Hf Hf Hf O O O Hf O O O O O O Hf O Hf O O O O O O Hf Hf O O O Hf O O O O Hf Hf Y Y O O O O Y O O Y O Y O O Sr Y Sr O O", "tags": "1011000011011110101110010000111011011111000100010111010000001110010100101121121211222112121112222122121112122222112222212112111112122121111222121111111111111111111", "positions_angstrom": [[4.629, 8.588, 9.679], [8.443, 6.073, 7.705], [5.258, 7.133, 12.382], [6.61, 8.898, 13.85], [9.724, 2.888, 8.186], [2.887, 0.908, 7.891], [4.263, 3.494, 6.858], [10.034, 6.24, 5.695], [0.546, 9.134, 10.118], [2.583, 10.134, 11.178], [4.219, 4.968, 6.192], [9.662, 6.367, 10.33], [3.743, 1.726, 9.001], [4.466, 5.874, 10.349], [1.502, 8.36, 12.598], [7.697, 0.242, 5.716], [3.487, 0.839, 11.739], [8.454, 5.959, 6.072], [9.066, 0.479, 11.797], [1.789, 8.75, 11.058], [4.756, 5.659, 11.938], [3.634, 6.554, 8.053], [2.22, 6.694, 5.889], [3.017, 1.65, 13.033], [1.938, 1.7, 6.804], [7.77, 4.581, 5.481], [6.352, 8.117, 5.975], [4.83, 7.526, 5.831], [7.597, 4.894, 9.918], [5.336, 10.006, 10.088], [7.811, 2.735, 11.489], [3.028, 2.708, 6.102], [8.911, 8.749, 8.752], [8.924, 5.507, 9.159], [8.655, 2.882, 6.999], [9.244, 1.91, 9.408], [5.341, 7.009, 15.002], [5.999, 4.576, 12.088], [3.227, 2.0, 10.546], [9.203, 1.89, 11.067], [7.491, 9.409, 8.359], [9.236, 10.458, 5.272], [0.541, 7.594, 7.79], [2.292, 8.812, 13.965], [6.641, 9.567, 5.243], [3.904, 3.24, 8.451], [10.012, 4.357, 8.821], [6.897, 9.757, 9.828], [6.643, 8.289, 7.558], [3.851, 7.152, 9.551], [7.468, 4.302, 11.429], [3.887, 8.914, 13.715], [7.672, 0.173, 7.35], [9.254, 7.554, 12.643], [0.144, 10.117, 7.557], [0.609, 8.67, 5.388], [5.844, 3.1, 6.687], [0.024, 8.908, 8.638], [0.727, 7.261, 6.189], [7.322, 1.73, 5.164], [9.735, 6.196, 11.983], [0.595, 5.523, 12.562], [2.461, 7.487, 10.316], [1.306, 0.767, 5.632], [0.179, 10.134, 5.927], [5.256, 8.015, 13.751], [0.671, 2.4, 7.605], [8.567, 5.04, 12.407], [3.73, 6.478, 6.456], [7.495, 7.1, 5.43], [5.014, 0.749, 9.09], [7.357, 3.101, 6.07], [8.24, 2.736, 16.008], [4.933, 5.447, 20.115], [7.425, 7.142, 23.408], [0.878, 3.412, 19.677], [10.159, 8.911, 20.227], [8.573, 1.892, 23.836], [5.174, 3.705, 18.02], [8.899, 3.644, 22.023], [4.705, 0.186, 18.294], [7.57, 0.002, 17.963], [3.323, 5.388, 23.834], [0.925, 3.639, 21.83], [0.886, 8.892, 23.789], [1.039, 0.077, 19.661], [8.95, 1.755, 17.529], [8.574, 8.89, 23.836], [6.361, 3.717, 19.717], [6.174, 3.644, 21.824], [3.614, 8.818, 18.659], [3.782, 2.097, 18.298], [0.931, 7.29, 19.699], [7.426, 3.642, 23.41], [3.329, 8.896, 23.832], [6.133, 8.894, 23.777], [4.765, 8.894, 22.303], [3.521, 5.19, 16.234], [10.017, 8.893, 22.314], [3.328, 1.893, 23.832], [2.498, 6.94, 18.522], [3.644, 3.642, 22.015], [7.422, 8.934, 20.063], [4.984, 7.259, 18.127], [10.129, 3.254, 18.152], [3.649, 7.143, 22.023], [3.233, 2.044, 16.389], [4.764, 1.894, 22.303], [7.428, 0.141, 23.409], [0.884, 1.894, 23.791], [10.016, 1.893, 22.315], [2.178, 3.641, 23.413], [6.291, 0.24, 19.58], [2.239, 1.678, 19.507], [8.898, 7.145, 22.018], [6.128, 5.393, 23.78], [2.178, 7.142, 23.414], [6.175, 7.141, 21.822], [0.927, 7.145, 21.829], [7.525, 2.197, 19.13], [3.648, 0.145, 22.016], [7.459, 5.372, 19.545], [2.608, 3.983, 18.772], [2.183, 0.142, 23.415], [2.239, 8.912, 20.145], [6.365, 7.122, 19.635], [7.628, 7.49, 17.903], [10.319, 1.756, 20.273], [0.203, 1.292, 16.003], [0.881, 5.397, 23.781], [1.304, 3.419, 14.194], [8.571, 5.395, 23.833], [4.762, 5.392, 22.305], [3.837, 5.45, 18.145], [6.132, 1.895, 23.776], [4.978, 8.926, 20.17], [0.146, 5.398, 20.018], [1.861, 1.7, 15.041], [5.069, 1.967, 20.132], [8.901, 0.142, 22.024], [0.927, 0.141, 21.834], [6.176, 0.142, 21.823], [8.777, 8.992, 18.63], [10.012, 5.396, 22.309], [8.642, 9.454, 13.223], [7.394, 7.575, 15.705], [10.357, 7.722, 18.008], [1.702, 10.223, 14.483], [2.13, 9.914, 17.835], [3.546, 5.057, 12.826], [0.536, 9.418, 16.332], [9.086, 9.01, 15.364], [1.858, 7.812, 15.141], [1.902, 5.617, 14.832], [0.076, 5.31, 15.767], [9.329, 4.109, 14.647], [10.103, 0.033, 18.167], [10.495, 2.707, 11.588], [9.195, 5.47, 17.739], [1.811, 3.613, 12.08], [5.581, 4.498, 15.188], [4.98, 0.155, 11.559], [7.782, 5.504, 15.424]]}, "structure_after_r2SCAN": {"cell_angstrom": [10.5, 10.5, 29.0], "elements": "O O O O Si O Si O O O O O Si O O Si Si Si O Si Si O O O Si O Si O O Si O O O Si O O O O O Si Si O O Si O O O O O Si Si O O O O O O Si Si O Si O O O Si Si O O Si O O Si O O Hf Hf O O O O O O O O O Hf Hf O Hf O Hf Hf Hf Hf O O Hf O Hf O O O O O O O O Hf Hf O Hf Hf Hf O O O Hf O O O O O O Hf O Hf O O O O O O Hf Hf O O O Hf O O O O Hf Hf Y Y O O O O Y O O Y O Y O O Sr Y Sr O O", "tags": "1011000011011110101110010000111011011111000100010111010000001110010100101121121211222112121112222122121112122222112222212112111112122121111222121111111111111111111", "positions_angstrom": [[4.642, 8.597, 9.623], [8.443, 6.073, 7.705], [5.227, 7.148, 12.232], [6.652, 8.87, 13.686], [9.724, 2.888, 8.186], [2.887, 0.908, 7.891], [4.263, 3.494, 6.858], [10.034, 6.24, 5.695], [0.563, 9.092, 10.116], [2.584, 10.117, 11.156], [4.219, 4.968, 6.192], [9.624, 6.404, 10.292], [3.763, 1.718, 8.979], [4.537, 5.839, 10.253], [1.584, 8.276, 12.564], [7.697, 0.242, 5.716], [3.498, 0.82, 11.697], [8.454, 5.959, 6.072], [9.117, 0.474, 11.728], [1.825, 8.711, 11.035], [4.777, 5.64, 11.852], [3.634, 6.554, 8.053], [2.22, 6.694, 5.889], [3.061, 1.658, 12.972], [1.938, 1.7, 6.804], [7.77, 4.581, 5.481], [6.352, 8.117, 5.975], [4.83, 7.526, 5.831], [7.592, 4.862, 9.882], [5.347, 10.003, 10.056], [7.802, 2.708, 11.458], [3.028, 2.708, 6.102], [8.912, 8.754, 8.747], [8.914, 5.502, 9.148], [8.655, 2.882, 6.999], [9.23, 1.899, 9.376], [5.454, 6.906, 14.81], [6.017, 4.57, 12.053], [3.224, 1.972, 10.505], [9.206, 1.896, 11.028], [7.491, 9.409, 8.359], [9.236, 10.458, 5.272], [0.541, 7.594, 7.79], [2.37, 8.796, 13.906], [6.641, 9.567, 5.243], [3.904, 3.24, 8.451], [10.012, 4.357, 8.821], [6.91, 9.757, 9.828], [6.643, 8.289, 7.558], [3.895, 7.143, 9.532], [7.478, 4.278, 11.395], [3.962, 8.905, 13.678], [7.672, 0.173, 7.35], [9.284, 7.523, 12.654], [0.144, 10.117, 7.557], [0.609, 8.67, 5.388], [5.844, 3.1, 6.687], [0.024, 8.908, 8.638], [0.727, 7.261, 6.189], [7.322, 1.73, 5.164], [9.745, 6.189, 11.934], [0.628, 5.517, 12.422], [2.504, 7.461, 10.288], [1.306, 0.767, 5.632], [0.179, 10.134, 5.927], [5.308, 7.976, 13.629], [0.671, 2.4, 7.605], [8.596, 5.016, 12.343], [3.73, 6.478, 6.456], [7.495, 7.1, 5.43], [5.039, 0.749, 9.053], [7.357, 3.101, 6.07], [8.17, 2.683, 15.766], [4.967, 5.475, 19.846], [7.455, 7.178, 23.137], [0.9, 3.442, 19.41], [10.179, 8.948, 19.952], [8.603, 1.928, 23.565], [5.23, 3.736, 17.761], [8.929, 3.679, 21.752], [4.727, 0.223, 18.047], [7.578, 0.034, 17.711], [3.353, 5.424, 23.563], [0.955, 3.675, 21.559], [0.916, 8.927, 23.518], [1.057, 0.117, 19.405], [8.949, 1.761, 17.293], [8.604, 8.926, 23.565], [6.406, 3.752, 19.466], [6.204, 3.68, 21.552], [3.64, 8.852, 18.401], [3.81, 2.141, 18.091], [0.965, 7.331, 19.439], [7.455, 3.678, 23.139], [3.359, 8.932, 23.562], [6.162, 8.929, 23.506], [4.795, 8.93, 22.032], [3.605, 5.17, 16.01], [10.046, 8.928, 22.043], [3.358, 1.928, 23.561], [2.529, 6.965, 18.28], [3.674, 3.678, 21.744], [7.449, 8.964, 19.798], [5.015, 7.293, 17.866], [10.142, 3.279, 17.886], [3.679, 7.179, 21.752], [3.284, 2.08, 16.182], [4.794, 1.93, 22.032], [7.458, 0.177, 23.138], [0.914, 1.93, 23.52], [10.046, 1.929, 22.044], [2.208, 3.677, 23.142], [6.308, 0.267, 19.32], [2.253, 1.721, 19.264], [8.927, 7.181, 21.747], [6.158, 5.429, 23.509], [2.208, 7.178, 23.143], [6.205, 7.177, 21.55], [0.957, 7.181, 21.558], [7.552, 2.224, 18.895], [3.678, 0.181, 21.745], [7.494, 5.401, 19.304], [2.648, 4.015, 18.532], [2.213, 0.178, 23.144], [2.273, 8.953, 19.885], [6.391, 7.154, 19.374], [7.661, 7.485, 17.666], [10.336, 1.788, 19.998], [0.182, 1.357, 15.745], [0.91, 5.432, 23.51], [1.353, 3.432, 14.028], [8.6, 5.431, 23.562], [4.792, 5.428, 22.034], [3.867, 5.486, 17.911], [6.162, 1.931, 23.506], [5.005, 8.956, 19.899], [0.188, 5.434, 19.748], [1.902, 1.713, 14.867], [5.094, 2.007, 19.872], [8.931, 0.178, 21.752], [0.957, 0.177, 21.563], [6.206, 0.177, 21.552], [8.784, 9.022, 18.354], [10.042, 5.431, 22.038], [8.664, 9.467, 13.139], [7.482, 7.477, 15.476], [10.396, 7.76, 17.752], [1.749, 10.219, 14.33], [2.155, 9.978, 17.596], [3.523, 5.06, 12.673], [0.556, 9.432, 16.15], [9.089, 9.034, 15.258], [1.942, 7.817, 15.096], [1.988, 5.624, 14.649], [0.174, 5.277, 15.589], [9.45, 4.007, 14.508], [10.117, 0.069, 17.912], [10.476, 2.739, 11.537], [9.268, 5.506, 17.526], [1.826, 3.631, 11.939], [5.763, 4.262, 15.228], [4.987, 0.149, 11.519], [7.904, 5.416, 15.313]]}, "run_times": ["melt and quench of 2 cells with the learned potential PET-MAD, 64 runs (163 atoms): 2,223 to 6,086 s each on 4 vCPUs (AMD EPYC, Intel Xeon).", "r²SCAN relaxation, 128 runs (163 atoms): 107 to 1,267 s each on 16 vCPUs (AMD EPYC, Intel Xeon).", "HSE06 single point, 4 runs (163 atoms): 440 to 743 s each on 16 vCPUs (AMD EPYC)."]}